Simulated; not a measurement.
{"formula": "ZrPd2Au", "space_group": "I4/mmm", "property": "electric field gradients and quadrupole couplings", "method": {"name": "r²SCAN", "program": "our DFT code", "known_error": "These runs use's own PAW data, which differ from the ground state's."}, "notes": ["The gradients are for atoms at rest. Vzz is the tensor's principal value of largest size. A coupling is the size of eQVzz/h, for the isotope's tabulated quadrupole moment Q (Stone, IAEA, INDC(NDS)-0833, 2021).", "Spin–orbit coupling is left out, which can move the gradients at and beside Au. In our tests it moved some heavy elements' by next to nothing, and Bi's in Bi₂Se₃ by over half."], "caution": "Some of these results are doubtful; see the notes after them.", "values": {"sites": {"Zr": {"Vzz_1e21_V_per_m2": -2.06, "asymmetry": 0.0, "isotope": "91Zr", "quadrupole_coupling_size_MHz": 8.79, "highest_NQR_line_MHz": 2.64}, "Pd": {"Vzz_1e21_V_per_m2": 1.59, "asymmetry": 0.0, "isotope": "105Pd", "quadrupole_coupling_size_MHz": 25.4, "highest_NQR_line_MHz": 7.61}, "Au": {"Vzz_1e21_V_per_m2": -24.4, "asymmetry": 0.0, "Vzz_axis": "along c", "isotope": "197Au", "quadrupole_coupling_size_MHz": 322, "highest_NQR_line_MHz": 161}}}, "structure": {"cell": {"a": 4.061, "c": 8.109}, "sites": [["Zr", "2a", 0, 0, 0], ["Pd", "4d", 0, 0.5, 0.25], ["Au", "2b", 0, 0, 0.5]], "relaxed_in": "r²SCAN", "starting_structure": "a calculated one from the Alexandria database"}, "ground_state": {"method": "r²SCAN", "program": "our DFT code", "energy_above_hull_meV_per_atom": 2, "magnetic_order": "none"}, "notes_on_the_results": {"notes": ["By Löwdin's projections in our DFT code, Au's d orbitals hold 9.60 electrons, and dxy + dx²−y² − (dxz + dyz)/2 − dz² is −0.07, with z along the axis of Vzz. These counts move charge from anions to cations, so they compare only between sites with like neighbours, and to about 0.03 electron. A positive imbalance makes Vzz more positive, but uneven p orbitals, which aren't counted, often outweigh it.", "The gradient at Pd is what is left of large parts that cancel. In our repeats of gradients over 0.3 × 10²¹ V/m² that passed our other checks, our DFT code's and VASP's sizes differed by over a quarter at 3 of 36 sites of Pd.", "The gradient at Au is less sure than the known error says. Those of linear gold(I) were 11 to 38% too small, and those of square-planar gold(III) up to 1.9 mm/s off, most of all where the measured one is near zero.", "At Zr and Pd, a coarser mesh of k-points may change the gradient by up to a quarter, or by 0.04 × 10²¹ V/m² where it is small."]}, "run_times": {"this_property": ["Our DFT code, r²SCAN single point with electric field gradients (4 atoms, 16,000 k-points): 42 s on 4 vCPUs (Intel Xeon).", "Our DFT code, r²SCAN single point with electric field gradients on a coarser k-mesh as a check (4 atoms, 5,488 k-points): 53 s on 4 vCPUs (Intel Xeon).", "Our DFT code, r²SCAN single point (4 atoms, 3,200 k-points): 21 s on 4 vCPUs (AMD EPYC).", "Together these used 7.7 vCPU-minutes."]}}